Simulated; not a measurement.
{"formula": "Cs4Pm3YS8", "space_group": "R-3m", "property": "relaxed structure and formation energy", "method": {"name": "r²SCAN+rVV10", "program": "our DFT code"}, "notes": ["A learned potential took the relaxation's first steps, and DFT finished it. No distortion of lower symmetry was looked for, except any that an order of spins or orbitals brings, so the crystal may be unstable against one.", "The hull is built from a list of measured and predicted phases of these elements, in the same method. Most of those were relaxed by a learned potential and then loosely by DFT, which in a few left the potential's cell as it was.", "The density takes Pm's mass number as 145.", "A label such as Cs1 counts that element's sites, in the structure's order.", "The formation energy is relative to bcc Cs, double hcp Pm, hcp Y (ferromagnetic in r²SCAN+rVV10, unlike the real metal; the moments lower that metal by about 40 meV per Y atom) and orthorhombic S₈.", "Our list of phases has no other structure of this formula, so none was compared.", "Pm is calculated as trivalent, with its 4f electrons held in the core, so their moment and levels are left out. Its PAW file is pslibrary's, regenerated with an added f projector that was set by agreement with VASP.", "Holding 4f in the core leaves false steps in formation energy from one lanthanide to the next. The energy above the hull mostly cancels these steps. A frozen 4f shell overstates the lanthanides' contraction. In our r²SCAN tests against measured cells, insulators' volumes were typically 2% too large with Pr or Nd and 1 to 2% too small with Dy to Tm, against 0.5% too large with Y, La or Lu.", "Promethium has no stable isotope, so this crystal is radioactive.", "The gap in r²SCAN+rVV10 is usually too narrow, but the 4f levels that are left out, above all Pr's and Tb's, can really lie inside a wide gap, and make the real one narrower still."], "caution": "Some of these results are doubtful; see the notes after them.", "structure": {"cell": {"a": 8.293, "c": 24.134}, "sites": [["Cs", "3a", 0, 0, 0], ["Cs", "9e", 0.5, 0, 0], ["Pm", "9d", 0.5, 0, 0.5], ["Y", "3b", 0, 0, 0.5], ["S", "6c", 0, 0, 0.2294], ["S", "18h", 0.1637, 0.8363, 0.5619]], "relaxed_in": "r²SCAN+rVV10", "before_relaxation": {"source": "a calculated one from the Alexandria database", "space_group": "R-3m", "cell": {"a": 8.386, "c": 24.266}, "sites": [["Cs", "3a", 0, 0, 0], ["Cs", "9e", 0.5, 0, 0], ["Pm", "9d", 0.5, 0, 0.5], ["Y", "3b", 0, 0, 0.5], ["S", "6c", 0, 0, 0.2287], ["S", "18h", 0.1639, 0.8361, 0.5613]]}}, "values": {"formation_energy_eV_per_atom": -2.151, "energy_above_hull_meV_per_atom": 5, "band_gap_eV": 2.4, "density_g_per_cm3": 4.55, "volume_Å3_per_atom": 29.95, "magnetic_order_without_4f_moments": "none", "dimensions_of_bonding": 3, "is_polar": false, "nearest_neighbours_Å": {"Y–S": 2.79, "Pm–S": 2.83, "Cs–S": 3.47}, "neighbours": {"Cs1": "6 S at 3.51 Å", "Cs2": "6 S at 3.47 Å", "Pm": "6 S (2 at 2.83 and 4 at 2.84 Å) [PmS₆ octahedron, angles 84 to 96°]", "Y": "6 S at 2.79 Å [YS₆ octahedron, angles 86 to 94°]", "S1": "3 Pm at 2.83 Å and 3 Cs at 3.47 Å", "S2": "1 Y at 2.79 Å, 2 Pm at 2.84 Å and 3 Cs (2 at 3.47 and 1 at 3.51 Å)"}, "lowest_mixture_of_other_formulas": [{"formula": "CsPmS2", "space_group": "P6_3/mmc", "share_of_atoms": 0.75, "formation_energy_eV_per_atom": -2.147, "structure_is_by_analogy": true}, {"formula": "CsYS2", "space_group": "P6_3/mmc", "share_of_atoms": 0.25, "formation_energy_eV_per_atom": -2.181, "structure_is_by_analogy": true}], "energy_above_that_mixture_meV_per_atom": 5}, "notes_on_the_results": {"notes": ["Through its 6 S, Pm shares edges with 4 Pm and 2 Y. Through its 6 S, Y shares edges with 6 Pm. That count leaves out Cs.", "No moments survive from a start with parallel spins.", "Whether the band gap is direct is left open, since the calculated cell is nearly 4 copies of a smaller one, whose bands it folds together."], "on_the_method": {"known_error": "On compounds with a large volume per atom in our tests, it missed measured formation enthalpies by 0.06 eV per atom and volumes by 1.7% on average. Its competing phases and elements may have used any of our builds. Put on one zero, their energies agreed within 0.13 meV per atom in nine of ten, but about one magnetic run in fifty ended in another state."}}, "run_times": {"relaxation_and_ground_state": ["The learned potential PET-OMat, first guess at the structure, which DFT may not use (16 atoms): 11 s on 4 vCPUs (Intel Xeon).", "Our DFT code, r²SCAN+rVV10 single point (16 atoms, 25 k-points, spin-polarised): 23 s on 4 vCPUs (Intel Xeon).", "Our DFT code, r²SCAN+rVV10 single point (16 atoms, 108 k-points): 8 s on 16 vCPUs (Intel Xeon).", "Our DFT code, r²SCAN+rVV10 relaxation (16 atoms, 25 k-points, 4 steps): 5 s on 16 vCPUs (AMD EPYC).", "Our DFT code, r²SCAN+rVV10 single point with band energies (16 atoms, 25 k-points, bands at 28 k-points): 5 s on 16 vCPUs (AMD EPYC).", "Our DFT code, r²SCAN+rVV10 single point with band energies (16 atoms, 25 k-points, bands at 3 k-points): 24 s on 4 vCPUs (Intel Xeon).", "Together these used 8.7 vCPU-minutes."]}}